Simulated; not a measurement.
{"formula": "NiBi", "space_group": "P6_3/mmc", "property": "optical response and colour of a metal", "method": {"name": "r²SCAN", "program": "dft", "known_error": "In our tests on 21 metals, its reflectance near 633 nm missed the measured one by 4 percentage points in the median, but by 19 to 28 in copper, TiN and AuAl₂, and in an earlier test by 38 in VN."}, "notes": ["The spectrum is that of independent particles, without local fields or spin–orbit coupling. The free electrons' damping isn't calculated, but taken as 0.1 eV. The transitions between bands are smeared by 0.1 eV, and their lifetimes, which would smooth peaks and dips, are left out.", "A reflectance is a flat surface's at normal incidence, and the colour is that of its mirror reflection in daylight. They and ε are means over polarisations. The film is free-standing and has that mean ε, and the sunlight is AM1.5G. The sphere is far smaller than the wavelength, and a value for a range is a mean over photon energy. The dip is the lowest clear local minimum from 390 to 750 nm, and its place is only rough.", "The lowest plasmon is taken as the first energy at which ε₁ rises through zero with an ε₂ under 2, or under 5 if that zero is sharp. The strongest peak of energy loss can lie far higher. Over 8 eV ε₁ often grazes zero, so the plasmon can be many eV wide, and another zero could have counted. Its energy hasn't been tested against measurement."], "values": {"unscreened_plasma_energy_of_free_electrons_eV": 6.42, "least_unscreened_plasma_energy_over_polarisations_eV": 5.87, "polarisation_of_plasmon_and_onset": "across c", "lowest_plasmon_eV": 15.91, "interband_onset_eV": null, "reflectance_percent": {"450 nm": 55, "550 nm": 52, "633 nm": 60, "650 nm": 62}, "permittivity_at_633_nm": {"ε1": -7.2, "ε2": 16}, "dip_in_reflectance": {"wavelength_nm": 530, "reflectance_percent": 52}, "interband_ε2": {"0.5 eV": 69, "0.75 eV": 61, "1 eV": 45, "1.25 eV": 25, "1.5 eV": 21, "2 eV": 15, "3 eV": 18, "5 eV": 6.6}, "plasmonic_quality_−ε1/ε2_at_633_nm": 0.46, "colour_CIELAB": {"L*": 78, "a*": 5, "b*": -1, "C*": 5}, "sunlight_absorbed_by_an_opaque_piece_percent": 32, "daylight_through_a_10_nm_film_percent": 27, "width_of_hyperbolic_range_eV": 0.0, "absorption_of_a_small_sphere_in_water_um2_per_um3": {"400 to 700 nm": 15, "700 to 1350 nm": 4.1}, "mean_interband_ε2_from_800_to_2500_nm": 43}, "structure": {"cell": {"a": 4.116, "c": 5.242}, "sites": [["Ni", "2a", 0, 0, 0], ["Bi", "2c", "1/3", "2/3", 0.25]], "relaxed_in": "r²SCAN", "starting_structure": "a calculated one from the Materials Project"}, "ground_state": {"method": "r²SCAN", "program": "dft", "energy_above_hull_meV_per_atom": 24, "magnetic_order": "none"}, "notes_on_the_results": {"notes": ["The free electrons' plasma energy is 6.42 eV (6.7 across c and 5.9 along c). The plasmon is given for light polarised across c, where the crystal conducts best. With the transitions between bands, the lowest plasmon lies at 15.91 eV, where that polarisation's ε₁ rises through zero and ε₂, with the free electrons' part, is 0.64.", "Up to 8 eV, the mean ε₂ of the transitions between bands has local peaks of 19 at 3.1 eV and 4.9 at 6.9 eV. For light polarised across c, the ε₂ of the transitions between bands is already over 1 at 0.3 eV, the lowest energy that is looked at, so no onset is given. A clear window, in which it stays under 1 just above the plasmon, is looked for only where the plasmon lies under 5 eV.", "At 633 nm, by axis, ε is −9.0 + 17i across c and −3.6 + 12i along c. Depending on the polarisation, it reflects 63% across c and 52% along c, a contrast of 11 points.", "The absorption of a small sphere of it in water has no strong, clear peak between 0.5 and 5 eV, but rises to 83 μm² per μm³ by 5 eV. The sphere's plasmon needs ε₁ near −3.5 and a small ε₂.", "From 2.15 eV to 3.11 eV, ε₁ is negative for one polarisation and positive for another. But to count as hyperbolic it has to be larger in size than ε₂ in both, and no such range is 0.05 eV wide. Within that stretch it comes nearest at 2.27 eV, where ε is −5.4 + 17i across c and 3.5 + 11i along c."]}, "run_times": {"this_property": ["r²SCAN single point with independent-particle optics (4 atoms, 1,089 k-points, 33 empty bands): 3.4 min on 4 vCPUs (AMD EPYC)."]}}